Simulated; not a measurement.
{"formula": "VNi3Al2", "space_group": "P4/mmm", "property": "Bader charges", "method": {"name": "r²SCAN, with Bader's analysis of the density", "program": "our DFT code", "known_error": "In our tests on over 100 crystals, our DFT code's and VASP's mean charges of an element differed by 0.01 e in the median, and by about 0.3 e at most, in perchlorates, where our DFT code's match a calculation with all the electrons."}, "notes": ["Sites are numbered by element in the order of the structure's list, and are given only where an element's atoms differ by 0.05 e or more.", "A Bader charge is not an oxidation state: in a salt it's usually smaller, and in an alloy it also counts how the atoms share the space.", "Our own script averages the atoms' charges, and gives any maximum of the density on a bond between two like atoms of a non-metal or metalloid to those atoms.", "Electrons between the atoms, as in an electride, count as an atom's unless the density has a maximum there.", "The remaining notes are on the crystal's structure and ground state.", "r²SCAN can give a metal moments that are too large, or that the real one lacks, and can choose the wrong order."], "caution": "The crystal's structure or ground state is in some doubt; see the notes after the results.", "structure": {"cell": {"a": 2.787, "c": 9.198}, "sites": [["V", "1a", 0, 0, 0], ["Ni", "1d", 0.5, 0.5, 0.5], ["Ni", "2h", 0.5, 0.5, 0.1775], ["Al", "2g", 0, 0, 0.3376]], "relaxed_in": "r²SCAN", "starting_structure": "a calculated one from the Alexandria database"}, "values": {"mean_charges_e": {"V": 0.99, "Ni": -1.58, "Al": 1.88}, "charges_of_unlike_sites_e": {"Ni1": -1.91, "Ni2": -1.42}, "mean_basin_volumes_Å3": {"V": 10.4, "Ni": 16.6, "Al": 5.7}}, "ground_state": {"method": "r²SCAN", "program": "our DFT code", "energy_above_hull_meV_per_atom": 32, "magnetic_order": "antiferromagnetic", "kind_of_order_is_decided_in_this_method": false}, "notes_on_the_results": {"notes": ["The remaining notes are on the crystal's structure and ground state.", "The magnetic order is undecided, since the lowest states are too close to rank with confidence."]}, "run_times": {"this_property": ["Our DFT code, r²SCAN single point with Bader charges (12 atoms, 648 k-points, spin-polarised): 47 s on 16 vCPUs (AMD EPYC)."]}}